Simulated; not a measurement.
{"formula": "Pd2SnSb", "space_group": "Pmma", "property": "relaxed structure and formation energy", "method": {"name": "r²SCAN", "program": "dft", "known_error": "On compounds other than oxides and halides in our tests, it missed measured formation enthalpies by 0.06 eV per atom and volumes by 1.6% on average. Its competing phases and elements may have used any of our builds. Put on one zero, their energies agreed within 0.13 meV per atom in nine of ten, but about one magnetic run in fifty ended in another state."}, "notes": ["A learned potential took the relaxation's first steps, and DFT finished it. No distortion of lower symmetry was looked for, except any that an order of spins or orbitals brings, so the crystal may be unstable against one.", "The values with spin–orbit coupling rest on a further run, with no atom moved. All the others leave it out.", "The hull is built from a list of measured and predicted phases of these elements, in the same method. Most of those were relaxed by a learned potential and then loosely by DFT, which in a few left the potential's cell as it was.", "In our tests the cohesive energies of 22 transition metals missed by 0.4 eV per atom on average, and a compound carries its elements' errors in proportion.", "The states at the Fermi level are averaged over about 0.1 eV.", "A label such as Pd1 counts that element's sites, in the structure's order.", "The formation energy is relative to fcc Pd (ferromagnetic in r²SCAN, unlike the real metal; the moments lower that metal by about 10 meV per Pd atom), grey Sn and rhombohedral Sb.", "r²SCAN puts grey tin, the reference for Sn, about 0.1 eV per atom too far below white tin, the metal (against the real difference in Mehl et al., arXiv:2010.07168). So a metal's formation energy can be about 0.1 eV too high for each Sn atom, as our fit to measured intermetallics also finds, with a wide scatter. That changes its energy above the hull only where elemental Sn is a competing phase."], "caution": "Some of these results are doubtful; see the notes after them.", "values": {"formation_energy_eV_per_atom": -0.468, "energy_above_hull_meV_per_atom": 0, "cohesive_energy_eV_per_atom": 3.97, "band_gap_eV": 0.0, "states_at_fermi_level_per_eV_per_atom": 0.37, "unenhanced_sommerfeld_coefficient_mJ_per_K2_per_mol_of_atoms": 0.88, "density_g_per_cm3": 9.26, "volume_Å3_per_atom": 20.31, "magnetic_order": "none", "formation_energy_with_spin_orbit_eV_per_atom": -0.46, "band_gap_with_spin_orbit_eV": 0.0, "states_at_fermi_level_with_spin_orbit_per_eV_per_atom": 0.38, "dimensions_of_bonding": 3, "is_polar": false, "nearest_neighbours_Å": {"Pd–Sb": 2.73, "Pd–Sn": 2.74}, "neighbours": {"Pd1": "4 Sb at 2.75 Å, 2 Sn at 2.75 Å and 2 Pd at 2.85 Å", "Pd2": "2 Sb at 2.73 Å, 4 Sn at 2.74 Å and 2 Pd at 2.85 Å", "Sn": "6 Pd (4 at 2.74 and 2 at 2.75 Å) [distorted trigonal prism]", "Sb": "6 Pd (2 at 2.73 and 4 at 2.75 Å) [distorted trigonal prism]"}, "shortest_distances_of_other_pairs_Å": {"Sn–Sn": 3.65, "Sb–Sb": 3.69, "Sn–Sb": 3.7}, "lowest_mixture_of_other_formulas": [{"formula": "PdSb", "space_group": "P6_3/mmc", "share_of_atoms": 0.5, "formation_energy_eV_per_atom": -0.429, "structure_is_from": "the Materials Project"}, {"formula": "PdSn", "space_group": "Pnma", "share_of_atoms": 0.5, "formation_energy_eV_per_atom": -0.503, "structure_is_from": "the Materials Project"}], "energy_above_that_mixture_meV_per_atom": -1}, "structure": {"cell": {"a": 5.692, "b": 4.076, "c": 7.005}, "sites": [["Pd", "2a", 0, 0, 0], ["Pd", "2d", 0, 0.5, 0.5], ["Sn", "2e", 0.25, 0, 0.3365], ["Sb", "2f", 0.25, 0.5, 0.8325]], "relaxed_in": "r²SCAN", "before_relaxation": {"source": "a calculated one from the Open Quantum Materials Database", "space_group": "Pmc2_1", "cell": {"a": 4.096, "b": 6.75, "c": 5.888}, "sites": [["Pd", "2a", 0, 0.0394, 0], ["Pd", "2b", 0.5, 0.4605, 0.018], ["Sn", "2a", 0, 0.3428, 0.3034], ["Sb", "2b", 0.5, 0.1614, 0.716]]}}, "notes_on_the_results": {"notes": ["The crystal's relaxation began in space group Pmc2_1 with 8 atoms in the primitive cell, and ended within 0.03 Å of the higher symmetry of space group Pmma.", "Another structure of this formula, one built by analogy with a form of Pt₂SnSb, in space group P-6m2, lies 4 meV per atom below the crystal, which counts as a tie, and has nearly the same volume.", "No lower state came from starting with parallel spins."]}, "run_times": {"relaxation_and_ground_state": ["The learned potential PET-MAD, first guess at the structure, which DFT may not use (8 atoms): 15 s on 4 vCPUs (Intel Xeon).", "r²SCAN single point, 4 runs (8 atoms): from 20 s (54 k-points, spin-polarised) to 30 s (200 k-points, spin-polarised, light settings) on 4 vCPUs (Intel Xeon), summing to 97 s.", "r²SCAN relaxation, 3 runs (8 atoms): from 11 s (224 k-points, 7 steps) to 22 s (540 k-points, 5 steps) on 16 vCPUs, summing to 54 s.", "r²SCAN single point with band energies (8 atoms, 280 k-points, bands at 230 k-points): 8 s on 16 vCPUs (AMD EPYC).", "r²SCAN single point with density of states (8 atoms, 120 k-points, 960-point k-mesh for the density of states): 78 s on 4 vCPUs (Intel Xeon).", "r²SCAN+SOC single point with density of states (8 atoms, 120 k-points, 960-point k-mesh for the density of states): 37 s on 16 vCPUs (AMD EPYC).", "Together these used 39 vCPU-minutes."]}}